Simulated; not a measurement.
{"what": "The passage of one Sc atom through monolayer 1H-MoTe₂ with two Te vacancies, one in each face and as close as they can be.", "series": ["Metals through monolayer 1H-MoTe₂ with two Te vacancies, one in each face and as close as they can be (the metal changes)", "Sc through openings in monolayer 1H-MoTe₂ (the opening changes)", "Sc through sheets with two chalcogen vacancies, one in each face and as close as they can be (the sheet changes)"], "method": "Plane-wave PAW DFT in our DFT code, with a smooth cutoff about 450 eV, Gaussian smearing of 0.01 eV, a dipole correction and a search for lower electronic states at each minimum and top. Structures, and every value that names no other method, are from r²SCAN+rVV10 on Γ alone, at its own lattice constant. The values of HSE06+rVV10, rev-vdW-DF2, RPBE are single points at those structures, and not their own minima or saddles. HSE06's rVV10 has our DFT code's own fitted damping. RPBE has no dispersion. Each value under energies includes the change that r²SCAN+rVV10 gave on a Γ-centred 3×3 k-mesh. The periodic cell is neutral, with one guest, and the sheet free-standing, with no substrate, metal film or field. Energies are static, with no zero-point or thermal terms, and with collinear spin and no spin–orbit coupling.", "search": "The learned potential PET-MAD-S 1.6 proposed the structures: it dropped the atom on up to ten spots of each face (or of one, where they're alike) and put it at 16 random places in the sheet, all within 2.6 Å of the defect's middle, and relaxed 14 ways through, of which 3 had their minima relaxed in DFT. The minima and tops given here were then relaxed in r²SCAN+rVV10, with every atom free and the cell fixed, the tops by a climbing elastic band. The atom was also dropped into the widest channel in r²SCAN+rVV10 itself. The path is the lowest over all those hops, which may be joined through copies by symmetry. Hops that looked far lower than the highest weren't climbed. No search was made for a path on which one of the sheet's atoms goes on in the guest's place, so a lower route may exist.", "lab_check": "The barriers are unchecked, as we found no measured one for a metal's passage through a known opening. Against related measurements, mostly on supported sheets or bulk crystals, r²SCAN+rVV10 missed two of our marks. Taking a top under the free atom's energy plus 0.3 eV as passable, it gave 4 of 5 reported outcomes (3 of them inferred with DFT's help), but not the only one that was blocked, Au at bilayer silica. For K on graphene it gave a binding 46% (0.46 eV) stronger, and a height just over 7% lower, than those on graphite, against marks of 25% and 7%. It met our marks on 6 bond lengths in graphene's holes (1.2% off on average; 4 are EXAFS fits of N-doped carbon powders) and on adatoms' sites and magnetism (5 of 6 right, but not Co's site).", "known_errors": "The search can miss a lower path or minimum. A second one, with other random starts and twice the effort, moved 5 of 58 random cases' barriers by over 0.1 eV: one down by 0.4 eV (53%), and four up by 8 to 14%. Another learned potential led DFT to a barrier over 0.1 eV lower in 2 of 27 (by 4 to 5%), and to such a deeper minimum in 1 of 28 (by 7% of its binding). Cells about twice as large moved 10 barriers by 0.05 eV on average (1.5% of their mean, but 45% of the smallest), and their binding energies by up to 7%, though the cases that depend most on the k-mesh weren't among them. In 4 cases VASP, on the same structures, differed by up to 0.02 eV in the barrier (at most 8%) and up to 0.13 eV in the binding energy (29% of that one).", "definitions": "A minimum counts if the guest has pulled none of the sheet's atoms from its place and lies within 3.4 Å of the defect's axis, or else only where no other was found. A landing is the lowest such one that an atom dropped from that side relaxed into, which can lie within the sheet, or at which the proposed paths stopped at over 2.3 Å from the middle on that side, if the way from there has the same top. A barrier is the path's top over that landing, so it leaves out the energy to get away again afterwards. The binding energy is the free atom's and the empty sheet's, less that of the deepest minimum that counts, which needn't lie on the path. A height is over the sheet's middle plane, as that lies about the atom. The solid metal is hcp Sc.", "empty_sheet": {"cell": "Mo21Te40", "unstrained_lattice_constant_A": 3.54, "faces_are_alike": true, "widest_straight_channel_radius_to_the_nuclei_A": 1.87, "cell_moment_muB": {"r²SCAN+rVV10": 0.0, "HSE06+rVV10": 0.0, "rev-vdW-DF2": 0.0, "RPBE": 0.0}, "highest_filled_and_lowest_empty_level_from_the_upper_vacuum_eV": {"r²SCAN+rVV10": [-5.1, -4.03], "HSE06+rVV10": [-5.35, -3.89]}, "about": "This is the lowest form that was found from starts near the plain cut. One whose atoms have hopped to other sites could be lower.", "largest_move_as_the_opening_relaxed_A": 0.45}, "free_atom_moment_muB": {"r²SCAN+rVV10": 1.0, "HSE06+rVV10": 1.0, "rev-vdW-DF2": 1.0, "RPBE": 1.0}, "outcome": "A trap lies on the path, out of which the atom has to climb about 1.1 eV in r²SCAN+rVV10, more than the barrier from above. In r²SCAN+rVV10 the opening holds the atom 3.0 eV more tightly than the perfect sheet does, so getting away costs more than passing. In its deepest minimum the guest has taken the site of one Mo, which it has pushed 2.2 Å away. That minimum still counts, as that atom keeps at least half of its bonds.", "energies": {"barrier_from_above_eV": {"r²SCAN+rVV10": 0.84, "HSE06+rVV10": 0.67, "rev-vdW-DF2": 0.89, "RPBE": 0.89}, "binding_energy_eV": {"r²SCAN+rVV10": 4.88, "HSE06+rVV10": 5.44, "rev-vdW-DF2": 4.52, "RPBE": 3.81}, "top_over_the_free_atom_eV": {"r²SCAN+rVV10": -3.77, "HSE06+rVV10": -3.98, "rev-vdW-DF2": -3.54, "RPBE": -2.92}, "top_over_the_deepest_minimum_eV": {"r²SCAN+rVV10": 1.1, "HSE06+rVV10": 1.46, "rev-vdW-DF2": 0.98, "RPBE": 0.89}, "deepest_minimum_over_the_solid_metal_eV": {"r²SCAN+rVV10": -0.68}, "top_over_the_solid_metal_eV": {"r²SCAN+rVV10": 0.42}, "deepest_minimum_over_an_adatom_on_the_perfect_sheet_eV": {"r²SCAN+rVV10": -3.02, "HSE06+rVV10": -3.86, "rev-vdW-DF2": -2.81, "RPBE": -2.62}, "top_over_an_adatom_on_the_perfect_sheet_eV": {"r²SCAN+rVV10": -1.92, "HSE06+rVV10": -2.4, "rev-vdW-DF2": -1.83, "RPBE": -1.73}}, "agreement": {"barrier_from_above": "The 4 functionals span 0.22 eV (26% of r²SCAN+rVV10's value), and agree on the sign.", "binding_energy": "The 4 functionals span 1.63 eV (33% of r²SCAN+rVV10's value), and agree on the sign.", "top_over_the_free_atom": "The 4 functionals span 1.06 eV (28% of r²SCAN+rVV10's value), and agree on the sign."}, "landing_from_above": {"height_A": 2.02, "nearest_neighbours_A": {"Mo": [2.62, 2.84, 2.86], "Te": [3.1, 3.12, 3.24]}, "guest_hirshfeld_moment_muB": 0.03, "guest_bader_charge_e": 1.38, "sheet_bonds_opened": ["Mo–Mo from 2.76 to 3.43 Å", "Mo–Mo from 2.76 to 3.42 Å"], "largest_move_of_a_sheet_atom_A": 0.48, "cell_moment_muB": {"r²SCAN+rVV10": 1.0, "HSE06+rVV10": 1.0, "rev-vdW-DF2": 1.0, "RPBE": 1.0}, "highest_filled_and_lowest_empty_level_from_the_upper_vacuum_eV": {"r²SCAN+rVV10": [-4.59, -3.91], "HSE06+rVV10": [-4.93, -3.79]}}, "deepest_minimum": {"height_A": 0.0, "nearest_neighbours_A": {"Mo": [2.66, 2.73, 3.09, 3.27], "Te": [3.07, 3.08, 3.24, 3.24]}, "guest_hirshfeld_moment_muB": 0.22, "guest_bader_charge_e": 1.42, "sheet_bonds_opened": ["Mo–Mo from 2.76 to 5.32 Å", "Mo–Mo from 2.76 to 5.39 Å"], "sheet_bonds_made": ["Mo–Mo from 3.86 to 2.56 Å", "Mo–Mo from 3.86 to 2.59 Å", "Mo–Te from 4.87 to 2.83 Å", "Mo–Te from 4.87 to 2.84 Å"], "largest_move_of_a_sheet_atom_A": 2.21, "cell_moment_muB": {"r²SCAN+rVV10": 1.0, "HSE06+rVV10": 1.0, "rev-vdW-DF2": 1.0, "RPBE": 1.0}, "highest_filled_and_lowest_empty_level_from_the_upper_vacuum_eV": {"r²SCAN+rVV10": [-4.86, -4.36], "HSE06+rVV10": [-5.18, -4.35]}}, "top_of_the_path": {"height_A": 1.55, "nearest_neighbours_A": {"Mo": [2.71, 3.0, 3.03], "Te": [2.96, 2.96, 3.23]}, "guest_hirshfeld_moment_muB": 0.07, "guest_bader_charge_e": 1.43, "sheet_bonds_opened": ["Mo–Mo from 2.76 to 4.61 Å", "Mo–Mo from 2.76 to 4.64 Å"], "sheet_bonds_made": ["Mo–Mo from 3.86 to 2.77 Å", "Mo–Mo from 3.86 to 2.85 Å"], "largest_move_of_a_sheet_atom_A": 1.53, "cell_moment_muB": {"r²SCAN+rVV10": 1.0, "HSE06+rVV10": 1.0, "rev-vdW-DF2": 1.0, "RPBE": 1.0}, "highest_filled_and_lowest_empty_level_from_the_upper_vacuum_eV": {"r²SCAN+rVV10": [-4.7, -4.33], "HSE06+rVV10": [-4.99, -4.24]}, "energy_of_bending_the_sheet_alone_eV": 2.41}, "path": {"about": "From above to below, in r²SCAN+rVV10, without the finer mesh. Energies count from the landing from above, and the images' include the smearing's entropy.", "steps": [{"minimum_eV": 0.0, "height_A": 2.02, "nearest_neighbours_A": {"Mo": [2.62, 2.84, 2.86], "Te": [3.1, 3.12, 3.24]}}, {"hop": "climbed", "top_eV": 0.17, "images_height_A": [2.02, 2.06, 2.08, 2.07, 2.08], "images_eV": [0.0, 0.02, 0.17, 0.09, 0.08], "images_cell_moment_muB": [1.0, 1.0, 1.0, 1.0, 1.0]}, {"minimum_eV": 0.08, "height_A": 2.08, "nearest_neighbours_A": {"Mo": [2.68, 2.73, 2.73], "Te": [3.27, 3.27]}}, {"hop": "climbed", "top_eV": 0.76, "images_height_A": [2.08, 1.99, 1.8, 1.55, 1.14, 0.48, 0.0], "images_eV": [0.08, 0.01, 0.27, 0.76, 0.12, -0.09, -0.39], "images_cell_moment_muB": [1.0, 1.0, 1.0, 1.0, 1.0, 1.0, 1.0], "its_dips_relaxed": [{"minimum_eV": 0.0, "height_A": 2.01, "nearest_neighbours_A": {"Mo": [2.62, 2.84, 2.86], "Te": [3.1, 3.12, 3.24]}}]}, {"minimum_eV": -0.39, "height_A": 0.0, "nearest_neighbours_A": {"Mo": [2.66, 2.73, 3.09, 3.27], "Te": [3.07, 3.08, 3.24, 3.24]}}, {"hop": "a copy of another by symmetry", "top_eV": 0.76, "images_height_A": [-0.0, -0.48, -1.14, -1.55, -1.8, -1.99, -2.08], "images_eV": [-0.39, -0.09, 0.12, 0.76, 0.27, 0.01, 0.08], "images_cell_moment_muB": [1.0, 1.0, 1.0, 1.0, 1.0, 1.0, 1.0], "its_dips_relaxed": [{"minimum_eV": 0.0, "height_A": -2.01, "nearest_neighbours_A": {"Mo": [2.62, 2.84, 2.86], "Te": [3.1, 3.12, 3.24]}}]}, {"minimum_eV": 0.08, "height_A": -2.08, "nearest_neighbours_A": {"Mo": [2.68, 2.73, 2.73], "Te": [3.27, 3.27]}}, {"hop": "a copy of another by symmetry", "top_eV": 0.17, "images_height_A": [-2.08, -2.07, -2.08, -2.06, -2.02], "images_eV": [0.08, 0.09, 0.17, 0.02, 0.0], "images_cell_moment_muB": [1.0, 1.0, 1.0, 1.0, 1.0]}, {"minimum_eV": 0.0, "height_A": -2.02, "nearest_neighbours_A": {"Mo": [2.62, 2.84, 2.86], "Te": [3.1, 3.12, 3.24]}}], "crosses_this_far_from_the_axis_A": 1.3, "higher_paths_tops_eV": [1.08, 1.44]}, "structures": {"about": "Cartesian positions in Å, from r²SCAN+rVV10, of the guest and of 24 of the sheet's atoms about its way.", "cell": [[15.928, 3.065, 0.0], [-10.619, 12.261, 0.0], [0.0, 0.0, 18.0]], "empty": ["Mo -1.38 0.81 0.00", "Mo -3.51 4.02 0.00", "Te -1.70 2.90 1.77", "Te -1.70 2.90 -1.77", "Mo 3.48 -2.01 0.00", "Mo 1.39 0.79 0.00", "Te 3.36 0.02 1.77", "Te 3.36 0.02 -1.77", "Mo 0.00 4.02 0.00", "Te 1.70 2.88 1.77", "Te 1.70 2.88 -1.77", "Mo 3.51 4.01 0.00", "Mo -1.73 -5.05 0.00", "Mo -3.48 -2.01 0.00", "Te -1.66 -2.92 1.77", "Te -1.66 -2.92 -1.77", "Mo -5.23 1.04 0.00", "Te -3.35 0.03 1.77", "Te -3.35 0.03 -1.77", "Te -5.29 3.07 1.79", "Te -5.29 3.07 -1.79", "Mo -0.01 -1.60 0.00", "Te 1.65 -2.91 1.77", "Te 1.65 -2.91 -1.77"], "landing_from_above": ["Sc -0.42 0.21 2.00", "Mo -1.79 1.04 -0.07", "Mo -3.55 4.06 -0.01", "Te -1.78 3.02 1.81", "Te -1.78 3.07 -1.87", "Mo 3.58 -2.07 0.00", "Mo 1.60 0.54 0.01", "Te 3.49 -0.07 1.81", "Te 3.48 -0.06 -1.83", "Mo -0.07 4.02 -0.01", "Te 1.62 2.78 1.77", "Te 1.65 2.79 -1.73", "Mo 3.45 3.97 0.03", "Mo -1.72 -4.98 0.03", "Mo -3.52 -1.94 -0.01", "Te -1.61 -2.79 1.77", "Te -1.60 -2.83 -1.73", "Mo -5.30 1.06 -0.01", "Te -3.51 0.04 1.81", "Te -3.55 0.02 -1.87", "Te -5.34 3.09 1.79", "Te -5.34 3.09 -1.81", "Mo 0.32 -1.65 0.00", "Te 1.80 -2.99 1.81", "Te 1.78 -2.99 -1.83"], "deepest_minimum": ["Sc -1.26 0.06 0.00", "Mo -3.32 1.87 0.00", "Mo -3.42 4.43 0.00", "Te -1.71 3.09 1.80", "Te -1.71 3.09 -1.80", "Mo 3.68 -2.12 0.00", "Mo 1.80 0.43 0.00", "Te 3.58 -0.13 1.87", "Te 3.58 -0.13 -1.87", "Mo 0.04 4.15 0.00", "Te 1.67 2.72 1.71", "Te 1.67 2.72 -1.71", "Mo 3.46 3.98 0.00", "Mo -1.66 -4.92 0.00", "Mo -3.70 -2.12 0.00", "Te -1.51 -2.68 1.70", "Te -1.51 -2.68 -1.69", "Mo -5.67 0.78 0.00", "Te -3.72 -0.09 1.83", "Te -3.72 -0.09 -1.83", "Te -5.25 3.03 1.71", "Te -5.25 3.03 -1.72", "Mo 0.61 -1.83 0.00", "Te 1.95 -3.07 1.90", "Te 1.95 -3.07 -1.90"], "top_of_the_path": ["Sc -0.79 0.48 1.55", "Mo -2.70 1.58 -0.04", "Mo -3.40 4.26 -0.01", "Te -1.79 3.23 1.99", "Te -1.76 3.19 -1.96", "Mo 3.64 -2.10 -0.01", "Mo 1.76 0.40 0.00", "Te 3.57 -0.13 1.85", "Te 3.55 -0.13 -1.90", "Mo -0.11 4.02 0.02", "Te 1.57 2.67 1.74", "Te 1.59 2.70 -1.68", "Mo 3.41 3.94 0.02", "Mo -1.68 -4.95 0.02", "Mo -3.52 -1.89 0.01", "Te -1.53 -2.72 1.75", "Te -1.54 -2.76 -1.69", "Mo -5.44 0.81 -0.02", "Te -3.69 -0.03 1.97", "Te -3.63 -0.03 -1.95", "Te -5.26 3.02 1.65", "Te -5.27 3.04 -1.69", "Mo 0.51 -1.77 0.00", "Te 1.90 -3.07 1.84", "Te 1.88 -3.06 -1.87"]}, "run_times": ["relaxation with r²SCAN+rVV10 in our DFT code (3 atoms): 9 s on 8 vCPUs (AMD EPYC).", "starting structures, relaxed by the learned potential PET-MAD-S 1.6 (61 atoms): 36 s on 4 vCPUs (AMD EPYC).", "r²SCAN+rVV10 relaxations in our DFT code, with searches for lower electronic states, 22 runs (61 to 62 atoms): 117 to 1,168 s each on 16 vCPUs (AMD EPYC, Intel Xeon).", "a search for resting places and paths, by the learned potential PET-MAD-S 1.6 (62 atoms): 1,080 s on 8 vCPUs (AMD EPYC).", "r²SCAN+rVV10 climbing elastic band in our DFT code, with a search for lower electronic states at its top, 6 runs (62 atoms): 1,295 to 5,847 s each on 16 vCPUs (AMD EPYC, Intel Xeon).", "single points in our DFT code, with searches for lower electronic states, by r²SCAN+rVV10, rev-vdW-DF2, RPBE, 5 runs (1 to 62 atoms): 42 to 6,676 s each on 16 vCPUs (AMD EPYC, Intel Xeon).", "HSE06+rVV10 single point in our DFT code, started from r²SCAN+rVV10's, with searches for lower electronic states, 3 runs (62 atoms): 45 to 146 s each on one H100.", "single points in our DFT code, with searches for lower electronic states, by r²SCAN+rVV10 (61 atoms): 715 s on 16 vCPUs (AMD EPYC).", "HSE06+rVV10 single point in our DFT code, started from r²SCAN+rVV10's, with searches for lower electronic states, 2 runs (1 to 61 atoms): 17 to 58 s each on one H200.", "r²SCAN+rVV10 relaxation of the solid metal in our DFT code (2 atoms): 19 s on 8 vCPUs (AMD EPYC)."]}